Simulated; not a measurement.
{"formula": "Gd2InSbO7", "space_group": "Imma", "property": "magnetic ground state among collinear orders", "method": {"name": "r²SCAN", "program": "dft", "known_error": "On compounds whose moments are Gd's in our tests, it told rightly whether a magnet has a net moment or is an antiferromagnet in 74 of 88, and gave a net moment to 14 of the 68 antiferromagnets. Its competing phases and elements may have used any of our builds. Put on one zero, their energies agreed within 0.13 meV per atom in nine of ten, but about one magnetic run in fifty ended in another state."}, "notes": ["The moments are spins alone, and a site's is that within a sphere whose radius is about 0.4 of its atom's shortest bond.", "A label such as Gd1 counts that element's sites, in the structure's order.", "The values with spin–orbit coupling rest on a further run, with no atom moved and the spins started along c. All the others leave it out.", "The gap in r²SCAN is typically 20 to 30% too narrow, by our tests."], "caution": "Some of these results are doubtful; see the notes after them.", "structure": {"cell": {"a": 7.346, "b": 7.518, "c": 10.493}, "sites": [["Gd", "4a", 0, 0, 0], ["Gd", "4c", 0.25, 0.25, 0.25], ["In", "4d", 0.25, 0.25, 0.75], ["Sb", "4b", 0, 0, 0.5], ["O", "4e", 0, 0.25, 0.1287], ["O", "4e", 0, 0.25, 0.4345], ["O", "4e", 0, 0.25, 0.8534], ["O", "16j", 0.1991, 0.0251, 0.6247]], "relaxed_in": "r²SCAN", "starting_structure": "a calculated one from the Materials Project"}, "values": {"magnetic_order": "ferrimagnetic", "kind_of_order_is_decided_in_this_method": true, "net_moment_μB_per_formula_unit": 0.0, "site_moments_μB": {"Gd1": 6.87, "Gd2": -6.84}, "with_spin_orbit": {"sizes_of_spin_moments_μB": {"Gd": 6.82}}, "without_it_on_the_same_k_points": {"sizes_of_spin_moments_μB": {"Gd": 6.85}}, "list_of_orders": [{"order": "the ground state's order (spins opposed in none of the Gd2–Gd2 pairs at 3.67 Å, all of the Gd1–Gd2 pairs at 3.71 Å and none of the Gd1–Gd1 pairs at 6.40 Å)", "energy_meV_per_magnetic_atom": -2.5}, {"order": "spins opposed in half of the Gd2–Gd2 pairs at 3.67 Å, 3/4 of the Gd1–Gd2 pairs at 3.71 Å and half of the Gd1–Gd1 pairs at 6.40 Å", "energy_meV_per_magnetic_atom": -2.5}, {"order": "spins opposed in all of the Gd2–Gd2 pairs at 3.67 Å, half of the Gd1–Gd2 pairs at 3.71 Å and all of the Gd1–Gd1 pairs at 6.40 Å", "energy_meV_per_magnetic_atom": -2.5}, {"order": "parallel spins", "energy_meV_per_magnetic_atom": 0}]}, "ground_state": {"method": "r²SCAN", "program": "dft", "energy_above_hull_meV_per_atom": 0}, "notes_on_the_results": {"notes": ["By their coarse meshes of k-points, the list's energies can be several meV off.", "Its opposed Gd moments are equal, as in an antiferromagnet, and it counts as ferrimagnetic only because no symmetry relates their sites. Spins are parallel out to 3.67 Å, and opposed in all of the Gd1–Gd2 pairs at 3.71 Å and in none of the Gd1–Gd1 pairs at 3.76 Å.", "This is the lowest state found from 11 collinear starts. The list's distances and energies, per Gd, are from rougher runs with fewer k-points, on the structure relaxed from parallel spins. With the full k-points, and relaxed only where that promised a gain, this state lies 2.5 meV per Gd below parallel spins. Relaxing this order promised next to no gain, so its structure is the one to which the parallel start relaxed. The list leaves out further states, from −2.4 up."]}}